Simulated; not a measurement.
{"formula": "C23H28N2O5", "space_group": "C2", "property": "band gap under pressure", "method": {"name": "r²SCAN+rVV10, from cells of slightly less and more volume with the shape and atoms relaxed, at 0 K", "program": "dft", "known_error": "In our tests of r²SCAN on nine mostly stiff crystals without moments, the gap's dE/d ln V was on average 1.0 eV from the measured one and its dE/dP 7 meV per GPa, though a soft crystal's error per GPa can be many times that."}, "notes": ["Its molecules, chains or layers are only weakly bound to one another, so the modulus, and any slope per GPa, is rough.", "The remaining notes are on the crystal's structure and ground state.", "In a crystal of molecules, the gap in r²SCAN+rVV10 was typically 35 to 45% narrower than by G₀W₀ in our tests."], "caution": "Some of these results are doubtful; see the notes after them.", "values": {"gap_slope_with_pressure_meV_per_GPa": -82.2, "gap_slope_with_log_volume_eV": 0.81, "least_direct_gap_slope_with_log_volume_eV": -0.21, "hydrostatic_bulk_modulus_GPa": 9.9}, "structure": {"cell": {"a": 19.354, "b": 4.746, "c": 13.66, "beta": 125.07}, "sites": [["C", "2a", 0, 0, 0], ["C", "4c", 0.0035, 0.8946, 0.2312], ["C", "4c", 0.039, 0.1976, 0.4052], ["C", "4c", 0.0559, 0.1166, 0.3226], ["C", "4c", 0.066, 0.0106, 0.8939], ["C", "4c", 0.0873, 0.4034, 0.4905], ["C", "4c", 0.1274, 0.2029, 0.8919], ["C", "4c", 0.1225, 0.2476, 0.3275], ["C", "4c", 0.1533, 0.5316, 0.4943], ["C", "4c", 0.1706, 0.4542, 0.4125], ["C", "4c", 0.2159, 0.2646, 0.8277], ["C", "4c", 0.252, 0.0885, 0.7758], ["H", "4c", 0.0121, 0.0942, 0.5974], ["H", "4c", 0.0267, 0.7606, 0.7387], ["H", "4c", 0.0331, 0.3665, 0.9558], ["H", "4c", 0.0431, 0.759, 0.218], ["H", "4c", 0.0738, 0.4636, 0.5544], ["H", "4c", 0.1019, 0.8261, 0.9468], ["H", "4c", 0.1368, 0.1857, 0.2644], ["H", "4c", 0.1912, 0.6915, 0.5607], ["H", "4c", 0.1826, 0.4513, 0.7739], ["H", "4c", 0.2025, 0.0217, 0.685], ["H", "4c", 0.2221, 0.5562, 0.4158], ["H", "4c", 0.2019, 0.713, 0.2276], ["H", "4c", 0.2155, 0.4049, 0.1679], ["H", "4c", 0.236, 0.8325, 0.0814], ["O", "2a", 0, 0.7374, 0], ["O", "4c", 0.1498, 0.4306, 0.9408], ["O", "4c", 0.1555, 0.0913, 0.8313], ["N", "4c", 0.0335, 0.1526, 0.9526]], "relaxed_in": "r²SCAN+rVV10", "starting_structure": "a measured one from the Crystallography Open Database"}, "ground_state": {"method": "r²SCAN+rVV10", "program": "dft", "energy_above_hull_meV_per_atom": 148, "band_gap_eV": 3.95, "magnetic_order": "none"}, "notes_on_the_results": {"notes": ["With 2% less and more volume (steps of 0.02 in ln V), and the shape and atoms relaxed, the pressure changes by +0.21 and −0.19 GPa, which is a bulk modulus of 9.9 GPa. Each 1% of volume changes a by 0.60%, b by 0.41% and c by 0.00%, and the angles too.", "The r²SCAN+rVV10 gap changes by −15 meV when squeezed and by +17 meV when stretched, so dE/d ln V is 0.81 eV and dE/dP is −82.2 meV per GPa.", "The least direct gap changes by +7 meV when squeezed and by −1 meV when stretched, so its dE/d ln V is −0.21 eV and its dE/dP is 21.7 meV per GPa. The two sides differ, so that slope is rough.", "A slope of under 1 eV in the volume is within the method's error, so even its sign is unsure.", "The remaining notes are on the crystal's structure and ground state.", "Its volume ends 9% smaller than in the measured structure from which it began. The calculation leaves out thermal and zero-point expansion."]}, "run_times": {"this_property": ["r²SCAN+rVV10 relaxation in a fixed cell, 9 runs (58 atoms, 81 k-points): from 20 s (1 step) to 2.7 min (9 steps) on 16 vCPUs, summing to 11 min.", "r²SCAN+rVV10 single point with band energies, 3 runs (58 atoms, 20 k-points, bands at 38 k-points): 12 to 31 s each on 16 vCPUs, summing to 73 s.", "Together these used 3.2 vCPU-hours."]}}